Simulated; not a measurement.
{"material": "amorphous SiO₂/largely crystalline HfO₂ with an oxide layer of Ho, at 3.6×10¹⁴ cations/cm²", "family": "thinner and thicker dipole layers between amorphous silica and largely crystalline hafnia", "design": {"dopant": "Ho", "codopant": null, "share": 50, "cations": 4}, "added_cations_1e14_per_cm2": {"Ho": 3.63}, "method": "Learned potentials made this structure. NEP89 quenched the two films, and PET-MAD relaxed them, and then, with every mass set to 25 u, melted the middle of the stack at 5000 K, held it at 3200 K for 4.5 ps, cooled it to 1400 K in 9 ps and then to 100 K, and relaxed it. r²SCAN in our DFT code at 500 eV (PAW, Γ point, dipole correction) then relaxed it for up to 12 steps, towards 0.12 eV/Å. Atoms tagged 0 stayed where the potentials put them, and those tagged 2 moved as one body. The undoped stacks' and crystalline oxides' values were calculated beforehand in our DFT code, with the same PAW files. A threshold shift is the vacuum step of a blank, which is the same stack with a layer of HfO₂, less this stack's. The learned potential is poor for open 4f shells, so it melted Y in place of Ho, and only the DFT relaxation tells the two apart. There Ho is trivalent, with its 4f electrons held in the core, so their levels are left out of the gap. The blank's layer has as many cations as this one. What HSE06 adds to the blank is taken from a blank with eight. No cell was tested for whether bonds still join the silica to the hafnia.", "check_against_measurements": "At this dose the method failed its check. With La, Al and Y, mean shifts from the blank were 0.165 V off, where predicting no shift gives 0.166, though the three came out in the measured order. From the stack with no layer, which wasn't the check's zero, they were 0.05 V off. The measured values were interpolated or scaled from other doses, and the other elements and quantities are unchecked at this one. No measured shift was compared for Ho.", "limits": "There is no silicon channel, gate metal or fixed charge, and the layer was put at the interface by hand. The potentials have no explicit long-range electrostatics. PET-MAD's energies favour large dipoles more than r²SCAN's do, so it probably exaggerates differences between layers. The slab's free faces can set its gap. The melt's height is fixed by an assumed volume for each oxide, which the added thickness mostly repeats.", "note": "This is one small glass. Its step scatters from glass to glass by 0.6 to 1.2 V, depending on the layer, so only the mean of many is a prediction. A state's shares are as our DFT code divides it among the atoms, and another division would give other shares.", "caution": "Some of these results are doubtful; see the notes after them.", "zero_of_the_shifts": "The blank only adds HfO₂ to HfO₂, which should shift nothing, yet its vacuum step lies 0.21 ± 0.05 V from that of the stack with no layer, for an unknown cause. So the zero of these shifts is unsure by about that much, and those from the blank were mostly more negative than the measured ones. This layer's mean shift is negative from the blank and positive from the stack with no layer, so the calculation doesn't show which way it moves a threshold.", "threshold_shift_of_all_cells_V": {"mean": -0.063, "standard_error": 0.062, "cells": 128, "mean_from_the_stack_with_no_layer": 0.15}, "r2SCAN": {"vacuum_step_hafnia_less_silica_eV": 0.452, "slab_gap_eV": 2.538, "highest_filled_state_shares": {"Si": 0.0, "O": 0.95, "Hf": 0.03, "Ho": 0.01}, "lowest_empty_state_shares": {"Si": 0.47, "O": 0.53, "Hf": 0.0, "Ho": 0.0}, "threshold_shift_V": -2.195, "largest_force_left_eV_per_angstrom": 0.078, "dopants": {"Ho": {"effective_coordination_number": 5.64, "oxygen_bond_angstrom": 2.259, "share_of_its_oxygens_on_Si": 0.45, "share_of_its_oxygens_on_Hf": 0.7}}, "Si_O_Si_bridges": 43, "oxygens_on_one_Si": 9, "O_O_bonds": 0}, "structure_from_the_learned_potentials": {"cell_angstrom": [10.5, 10.5, 28.0], "elements": "Si O O O O O O Si O Si O O Si O Si Si O O O O O O O Si O Si Si Si O Si O O Si O Si O O O Si Si O O O O O O Si Si O O O O O O Si Si O O O O O Si Si O O O O Si O Si O Si O Hf Hf O Hf Hf Hf O O Hf Hf O O Hf Hf O Hf O O O O O O O Hf O Hf Hf O O O Hf O O O O O O Hf O O Hf O O O Hf O O O Hf O O O Hf O Hf O O O O O O O Hf Hf O Hf Hf O O O O Ho Ho O O Ho O O O Ho O", "tags": "0001010101010001011001101010100111000001011010011110001100101100101111101222212122212212112121222111122122112211111112222221122111212121122121111111111111", "positions_angstrom": [[4.192, 7.309, 6.438], [10.113, 2.678, 7.114], [5.676, 0.878, 5.316], [5.384, 4.133, 11.929], [7.445, 2.252, 6.822], [4.405, 8.149, 12.798], [2.158, 2.069, 6.593], [4.405, 8.785, 14.296], [2.629, 6.923, 6.211], [1.726, 5.268, 12.938], [1.363, 6.406, 8.539], [1.116, 7.797, 12.727], [7.486, 5.762, 8.773], [6.693, 7.176, 8.66], [5.198, 10.013, 6.136], [8.299, 0.335, 10.002], [8.448, 8.192, 6.572], [7.372, 5.102, 10.25], [9.216, 8.462, 12.482], [10.499, 6.681, 6.171], [5.989, 3.708, 5.449], [3.576, 2.842, 10.646], [1.607, 5.701, 11.208], [3.377, 1.341, 7.389], [0.884, 10.218, 12.425], [1.363, 6.176, 6.911], [0.108, 1.003, 11.733], [5.959, 2.256, 6.199], [6.774, 9.01, 12.821], [1.162, 3.162, 7.275], [6.44, 9.789, 7.157], [6.398, 6.582, 12.065], [1.14, 6.686, 10.083], [9.758, 0.006, 10.737], [8.837, 1.728, 7.419], [5.156, 6.067, 6.079], [8.263, 9.516, 8.975], [6.666, 4.734, 7.819], [5.213, 7.354, 9.276], [1.777, 7.703, 14.193], [4.788, 8.552, 5.532], [4.429, 2.039, 13.13], [4.845, 5.953, 10.052], [4.737, 2.256, 7.299], [7.213, 0.661, 11.13], [1.644, 3.34, 8.83], [6.424, 5.077, 6.225], [8.177, 8.81, 13.677], [8.34, 10.323, 14.233], [2.745, 4.024, 12.803], [0.277, 5.061, 13.544], [8.926, 6.031, 8.089], [8.643, 1.626, 9.027], [3.774, 10.405, 6.805], [4.011, 3.24, 12.164], [5.983, 5.353, 11.097], [4.245, 7.67, 8.036], [7.83, 5.786, 5.724], [5.367, 8.476, 10.445], [1.404, 4.589, 6.588], [8.178, 7.813, 14.933], [0.183, 8.812, 11.91], [8.938, 6.659, 6.579], [8.978, 0.225, 6.807], [0.957, 1.814, 14.945], [2.813, 1.052, 8.886], [0.426, 8.072, 10.39], [2.307, 2.263, 9.855], [1.18, 1.865, 10.923], [5.759, 8.063, 11.974], [4.9, 7.833, 15.442], [8.029, 9.513, 7.365], [7.889, 1.642, 18.649], [9.676, 1.464, 22.257], [4.428, 9.297, 21.156], [0.93, 7.858, 22.68], [6.177, 1.462, 22.257], [9.477, 1.427, 14.748], [9.676, 6.713, 22.256], [6.167, 9.655, 16.999], [2.678, 8.181, 20.863], [7.926, 9.3, 21.159], [2.678, 6.71, 22.253], [4.482, 4.244, 19.096], [0.924, 5.418, 22.622], [0.927, 4.047, 21.154], [9.859, 5.468, 18.468], [7.922, 5.42, 22.629], [2.655, 0.475, 18.523], [4.398, 1.567, 18.899], [7.928, 2.612, 22.683], [6.577, 7.207, 17.638], [6.178, 2.933, 20.868], [4.42, 9.535, 18.984], [7.929, 7.862, 22.684], [4.427, 7.859, 22.682], [7.926, 4.05, 21.157], [3.005, 4.342, 16.989], [7.922, 8.603, 17.063], [6.146, 0.468, 18.536], [7.958, 9.548, 18.938], [2.678, 2.93, 20.862], [4.425, 2.609, 22.682], [4.552, 8.187, 17.423], [7.922, 0.171, 22.632], [9.665, 0.211, 20.672], [0.915, 9.591, 19.003], [0.875, 6.879, 18.958], [0.93, 2.609, 22.681], [2.673, 0.206, 20.671], [2.54, 5.702, 18.429], [2.676, 7.327, 17.163], [4.899, 10.321, 14.351], [4.477, 3.05, 17.478], [2.75, 8.984, 14.402], [4.393, 6.681, 18.752], [9.727, 9.716, 16.945], [0.928, 9.297, 21.155], [9.676, 8.185, 20.868], [6.173, 0.21, 20.672], [0.924, 0.168, 22.624], [4.427, 4.048, 21.155], [2.674, 5.456, 20.67], [0.954, 1.579, 18.492], [6.082, 4.321, 17.0], [6.178, 6.71, 22.256], [6.171, 5.459, 20.67], [6.111, 5.534, 18.6], [2.997, 1.818, 16.778], [9.359, 7.174, 17.4], [4.428, 0.168, 22.627], [0.633, 7.8, 15.306], [6.178, 8.183, 20.868], [6.004, 1.787, 16.915], [9.665, 5.46, 20.671], [7.718, 2.96, 17.004], [9.695, 0.545, 18.497], [9.677, 2.934, 20.868], [2.678, 1.461, 22.254], [0.871, 8.241, 17.437], [4.427, 5.417, 22.626], [0.745, 5.442, 16.83], [7.946, 4.514, 18.972], [0.914, 4.226, 19.013], [6.466, 1.038, 13.263], [9.759, 5.996, 15.293], [9.515, 1.866, 16.766], [2.543, 6.29, 13.938], [2.813, 0.706, 14.99], [7.757, 2.419, 14.846], [9.705, 1.815, 12.745], [9.026, 4.475, 16.649], [1.087, 3.158, 16.859], [2.578, 9.789, 16.901]]}, "structure_after_r2SCAN": {"cell_angstrom": [10.5, 10.5, 28.0], "elements": "Si O O O O O O Si O Si O O Si O Si Si O O O O O O O Si O Si Si Si O Si O O Si O Si O O O Si Si O O O O O O Si Si O O O O O O Si Si O O O O O Si Si O O O O Si O Si O Si O Hf Hf O Hf Hf Hf O O Hf Hf O O Hf Hf O Hf O O O O O O O Hf O Hf Hf O O O Hf O O O O O O Hf O O Hf O O O Hf O O O Hf O O O Hf O Hf O O O O O O O Hf Hf O Hf Hf O O O O Ho Ho O O Ho O O O Ho O", "tags": "0001010101010001011001101010100111000001011010011110001100101100101111101222212122212212112121222111122122112211111112222221122111212121122121111111111111", "positions_angstrom": [[4.192, 7.309, 6.438], [10.113, 2.678, 7.114], [5.676, 0.878, 5.316], [5.426, 4.113, 11.9], [7.445, 2.252, 6.822], [4.488, 8.156, 12.695], [2.158, 2.069, 6.593], [4.548, 8.843, 14.163], [2.629, 6.923, 6.211], [1.781, 5.336, 12.831], [1.363, 6.406, 8.539], [1.36, 7.955, 12.492], [7.486, 5.762, 8.773], [6.693, 7.176, 8.66], [5.198, 10.013, 6.136], [8.315, 0.341, 10.004], [8.448, 8.192, 6.572], [7.394, 5.069, 10.226], [9.372, 8.419, 12.436], [10.499, 6.681, 6.171], [5.989, 3.708, 5.449], [3.597, 2.802, 10.651], [1.693, 5.763, 11.128], [3.377, 1.341, 7.389], [0.919, 10.32, 12.42], [1.363, 6.176, 6.911], [0.095, 1.088, 11.772], [5.959, 2.256, 6.199], [6.9, 9.022, 12.609], [1.162, 3.162, 7.275], [6.44, 9.789, 7.157], [6.454, 6.586, 11.996], [1.179, 6.779, 10.063], [9.771, 0.03, 10.767], [8.837, 1.728, 7.419], [5.156, 6.067, 6.079], [8.263, 9.516, 8.975], [6.666, 4.734, 7.819], [5.213, 7.354, 9.276], [1.907, 7.828, 14.007], [4.788, 8.552, 5.532], [4.447, 2.084, 13.163], [4.865, 5.947, 10.04], [4.737, 2.256, 7.299], [7.227, 0.716, 11.096], [1.644, 3.34, 8.83], [6.424, 5.077, 6.225], [8.253, 8.874, 13.518], [8.381, 10.384, 14.032], [2.787, 4.078, 12.749], [0.302, 5.168, 13.344], [8.926, 6.031, 8.089], [8.643, 1.626, 9.027], [3.774, 10.405, 6.805], [4.038, 3.251, 12.157], [6.013, 5.338, 11.074], [4.245, 7.67, 8.036], [7.83, 5.786, 5.724], [5.383, 8.515, 10.375], [1.404, 4.589, 6.588], [8.217, 7.917, 14.794], [0.27, 8.928, 11.805], [8.938, 6.659, 6.579], [8.978, 0.225, 6.807], [1.092, 1.789, 14.805], [2.813, 1.052, 8.886], [0.469, 8.18, 10.274], [2.308, 2.269, 9.861], [1.147, 1.92, 10.897], [5.837, 8.076, 11.88], [5.082, 7.891, 15.287], [8.029, 9.513, 7.365], [7.991, 1.892, 18.335], [9.821, 1.704, 21.998], [4.573, 9.537, 20.896], [1.074, 8.098, 22.421], [6.322, 1.702, 21.998], [9.657, 1.334, 14.857], [9.821, 6.953, 21.996], [6.296, 9.861, 16.773], [2.823, 8.421, 20.604], [8.071, 9.54, 20.9], [2.822, 6.95, 21.994], [4.618, 4.479, 18.851], [1.069, 5.658, 22.363], [1.072, 4.287, 20.895], [9.974, 5.7, 18.152], [8.067, 5.66, 22.37], [2.792, 0.692, 18.284], [4.523, 1.799, 18.681], [8.073, 2.852, 22.424], [6.772, 7.448, 17.484], [6.322, 3.173, 20.608], [4.532, 9.764, 18.719], [8.073, 8.102, 22.424], [4.571, 8.098, 22.422], [8.07, 4.29, 20.898], [3.117, 4.585, 16.771], [8.071, 8.844, 16.835], [6.266, 0.718, 18.277], [8.168, 9.814, 18.66], [2.822, 3.17, 20.603], [4.57, 2.849, 22.422], [4.76, 8.357, 17.24], [8.067, 0.411, 22.372], [9.81, 0.451, 20.413], [0.978, 9.819, 18.705], [1.057, 7.06, 18.632], [1.074, 2.849, 22.422], [2.817, 0.446, 20.412], [2.738, 5.905, 18.248], [2.852, 7.507, 16.927], [5.09, 10.353, 14.172], [4.579, 3.274, 17.25], [2.908, 9.076, 14.278], [4.578, 6.894, 18.561], [9.716, 10.284, 16.469], [1.072, 9.537, 20.896], [9.821, 8.425, 20.608], [6.317, 0.45, 20.412], [1.069, 0.408, 22.365], [4.572, 4.288, 20.895], [2.818, 5.696, 20.411], [1.112, 1.814, 18.285], [6.121, 4.538, 16.742], [6.322, 6.95, 21.997], [6.316, 5.699, 20.41], [6.297, 5.725, 18.346], [3.148, 2.007, 16.531], [9.59, 7.539, 17.184], [4.572, 0.407, 22.368], [0.721, 7.98, 15.07], [6.323, 8.423, 20.609], [6.074, 2.003, 16.657], [9.81, 5.7, 20.411], [7.785, 3.229, 16.654], [9.805, 0.872, 18.278], [9.822, 3.174, 20.608], [2.822, 1.701, 21.995], [1.094, 8.462, 17.173], [4.572, 5.656, 22.367], [0.655, 5.458, 16.467], [8.096, 4.74, 18.761], [1.052, 4.474, 18.74], [6.634, 1.147, 13.234], [9.77, 6.191, 15.001], [9.722, 2.407, 16.616], [2.596, 6.369, 13.815], [3.008, 0.831, 14.788], [7.885, 2.387, 14.74], [9.7, 1.867, 12.791], [8.708, 4.991, 16.353], [1.293, 3.328, 16.631], [2.639, 10.004, 16.659]]}, "notes_on_the_results": {"known_limit": "Where our DFT code holds a lanthanide's 4f shell in the core, it uses pslibrary's PAW files with an added f projector. That projector was set by agreement with VASP, so a repeat in VASP isn't wholly independent. "}, "run_times": ["melt and quench of 2 cells with the learned potential PET-MAD, 64 runs (154 atoms): 1,901 to 5,498 s each on 4 vCPUs (AMD EPYC, Intel Xeon).", "r²SCAN relaxation in our DFT code, 128 runs (154 atoms): 103 to 530 s each on 16 vCPUs (AMD EPYC, Intel Xeon).", "HSE06 single point in our DFT code, 4 runs (154 atoms): 610 to 1,066 s each on 16 vCPUs (AMD EPYC, Intel Xeon)."]}